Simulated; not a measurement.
{"formula": "LiYF4", "space_group": "I4_1/a", "property": "sound speeds, the Debye temperature, and rough estimates of the thermal conductivity", "method": {"name": "Christoffel's equation for sound, starting from the crystal as relaxed in rVV10", "program": "VASP 6.6.1", "run_in": "rVV10", "by_quantity": ["Debye temperature, longitudinal speed of sound, transverse speed of sound: rVV10, from the elastic constants"], "in_general": "The elastic constants, from strained cells in the ground state's own method, give the speeds and the Debye temperature. Cahill's model gives the conductivity of a glass, and Slack's formula a rough one for the crystal, with no scattering calculated and the anharmonicity guessed from Poisson's ratio. In our test on 51 measured crystals, with r²SCAN's elastic constants, Slack's was typically off by a factor of 2.6, either way. The ground state's own program gives the stresses. Our own scripts fit the elastic constants to them, and apply the published formulas."}, "structure": {"origin_choice": 2, "cell": {"a": 5.192, "c": 10.827}, "sites": [["Li", "4a", 0, 0.25, 0.125], ["Y", "4b", 0, 0.25, 0.625], ["F", "16f", 0.1639, 0.0291, 0.7943]], "relaxed_in": "rVV10", "starting_structure": "a measured one from the Crystallography Open Database"}, "values": {"longitudinal_sound_speed_of_a_polycrystal_in_km/s": 5.74, "shear_sound_speed_of_a_polycrystal_in_km/s": 2.92, "Debye_mean_of_the_sound_speeds_in_km/s": 3.25, "highest_sound_speed_in_any_direction_in_km/s": 6.42, "lowest_sound_speed_in_any_direction_in_km/s": 2.06, "acoustic_impedance_of_a_polycrystal_in_MRayl": 22.5, "Debye_temperature_from_the_elastic_constants_in_K": 421, "least_lattice_thermal_conductivity_at_300_K_by_Cahill's_model_in_W/(m_K)": 1.05, "lattice_thermal_conductivity_at_300_K_by_Slack's_formula_in_W/(m_K)": 2.5}, "notes_on_the_results": {"notes": ["Sound, from the elastic constants by VASP's rVV10: in a polycrystal 5.74 km/s lengthwise and 2.92 in shear, from a bulk modulus of 84.6 GPa, a shear modulus of 33.4 GPa and a density of 3.91 g/cm³. Its acoustic impedance is 22.5 MRayl.", "The three waves' speeds in km/s are 5.64, 3.18 and 2.39 along a; 6.42, 3.18 and 3.18 along c. Over all directions they range from 2.06 to 6.42.", "Debye temperature: 421 K, from a mean speed of 3.25 km/s, which is over the single crystal's directions and weights the slowest waves most.", "Cahill's model gives 1.05 W/(m K) at 300 K for the conductivity that its lattice would have as a glass, which is roughly the least that it could have.", "Slack's formula gives 2.5 W/(m K) at 300 K, for 12 atoms in the primitive cell and a Grüneisen parameter of 1.94, which is only guessed from Poisson's ratio, 0.33. No scattering of phonons was calculated."]}, "run_times": {"this_calculation": ["The learned potential PET-OMat, finite-difference Hessian to precondition DFT's relaxation, 5 runs (12 atoms): 11 to 15 s each on 4 vCPUs (AMD EPYC), summing to 66 s.", "VASP, rVV10 relaxation in a fixed cell for the elastic constants, 5 runs (12 atoms, 128 k-points): from 58 s (2 steps) to 10 min (5 steps) on 16 vCPUs, summing to 29 min.", "Together these used 7.8 vCPU-hours."]}}